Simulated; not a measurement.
{"formula": "Ba3GeS5", "space_group": "I4/mcm", "property": "Bader charges", "method": {"name": "r²SCAN+rVV10, with Bader's analysis of the density", "program": "our DFT code", "known_error": "In our tests on over 100 crystals, our DFT code's and VASP's mean charges of an element differed by 0.01 e in the median, and by about 0.3 e at most, in perchlorates, where our DFT code's match a calculation with all the electrons."}, "notes": ["Sites are numbered by element in the order of the structure's list, and are given only where an element's atoms differ by 0.05 e or more.", "A Bader charge is not an oxidation state: in a salt it's usually smaller, and in an alloy it also counts how the atoms share the space.", "Our own script averages the atoms' charges, and gives any maximum of the density on a bond between two like atoms of a non-metal or metalloid to those atoms.", "The remaining notes are on the crystal's structure and ground state.", "The gap in r²SCAN+rVV10 is typically 20 to 30% too narrow, by our tests."], "values": {"mean_charges_e": {"Ba": 1.5, "Ge": 1.46, "S": -1.19}, "charges_of_unlike_sites_e": {"Ba1": 1.55, "Ba2": 1.47, "S1": -1.41, "S2": -1.14}, "mean_basin_volumes_Å3": {"Ba": 26.3, "Ge": 12.1, "S": 30.5}}, "structure": {"cell": {"a": 8.416, "c": 13.759}, "sites": [["Ba", "4a", 0, 0, 0.25], ["Ba", "8h", 0.1638, 0.6638, 0], ["Ge", "4b", 0, 0.5, 0.25], ["S", "4c", 0, 0, 0], ["S", "16l", 0.1453, 0.6453, 0.3482]], "relaxed_in": "r²SCAN+rVV10", "starting_structure": "a calculated one from the Alexandria database"}, "ground_state": {"method": "r²SCAN+rVV10", "program": "our DFT code", "energy_above_hull_meV_per_atom": 18, "magnetic_order": "none"}, "notes_on_the_results": {"notes": ["The remaining notes are on the crystal's structure and ground state.", "The crystal lies 18 meV per atom above another structure of this formula, a measured one (COD 1562237) in space group Pnma."]}, "run_times": {"this_property": ["Our DFT code, r²SCAN+rVV10 single point with Bader charges (18 atoms, 75 k-points): 36 s on 4 vCPUs (AMD EPYC)."]}}